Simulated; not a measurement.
{"formula": "Zn2P2S6", "space_group": "R-3", "property": "large polarons", "method": {"name": "r²SCAN+rVV10, by Fröhlich's model and Feynman's solution of it, from the band masses, the Born charges and the vibrations at Γ, with the response to a field in r²SCAN", "program": "dft", "known_error": "In our tests on six simple semiconductors and halides, the electrons' coupling lay within 20% of the value that follows from measurements in five (listed by Devreese, arXiv:cond-mat/0004497) and was half of it in CuCl (whose measured phonon we took from memory), and holes, edges of d or f bands and compounds of Pb, Bi or Po weren't tested."}, "notes": ["Masses are in electron masses, at the polar phonons' energy from each band edge, and α is the Fröhlich coupling. The model leaves out short-range forces, which can trap a carrier whatever its α.", "Here k is in the reciprocal vectors of the cell that is given.", "The remaining notes are on the crystal's structure and ground state.", "The gap in r²SCAN+rVV10 is typically 20 to 30% too narrow, by our tests."], "values": {"electron_frohlich_coupling": 1.18, "electron_polaron_binding_meV": 32, "electron_polaron_mass_m_e": 0.42, "hole_frohlich_coupling": 2.0, "hole_polaron_binding_meV": 54, "hole_polaron_mass_m_e": 1.4, "mean_longitudinal_polar_phonon_meV": 27}, "structure": {"cell": {"a": 5.946, "c": 19.301}, "sites": [["Zn", "6c", 0, 0, 0.167], ["P", "6c", 0, 0, 0.4431], ["S", "18f", 0.0009, 0.3315, 0.5827]], "relaxed_in": "r²SCAN+rVV10", "starting_structure": "a calculated one from the Open Quantum Materials Database"}, "ground_state": {"method": "r²SCAN+rVV10", "program": "dft", "energy_above_hull_meV_per_atom": 0, "magnetic_order": "none"}, "notes_on_the_results": {"notes": ["ε∞ is 6.08 and ε₀ is 13.6, and 1/ε∞ − 1/ε₀, as a mean over directions, is 0.0853. The longitudinal polar modes that screen most lie between 18 and 73 meV. One mean stands for them only roughly.", "Electrons, at Γ: the conductivity mass is 0.33, and α uses ⟨√m⟩² = 0.37. Summed over the polar modes, α is 1.18, and with a mean phonon of 26 meV the length √(ħ/2mω) is 19.9 Å. The polaron is bound by 31.6 meV, and its mass is 0.42. With the band's anisotropy, the coupling adds to the polaron's mass, to first order, as α = 1.39 would in a round band. By direction and band, the masses run from about 0.23 to 1.2 or more, so one mass stands for them only roughly.", "Holes, at a point near k = (0.68, −0.34, 0.28): the conductivity mass is 0.77, and α uses ⟨√m⟩² = 1.2. Summed over the polar modes, α is 2.00, and with a mean phonon of 26 meV the length √(ħ/2mω) is 11.0 Å. The polaron is bound by 54.1 meV, and its mass is 1.4. With the band's anisotropy, the coupling adds to the polaron's mass, to first order, as α = 2.98 would in a round band. By direction and band, the masses run from about 0.46 to 430 or more, so one mass stands for them only roughly.", "Each band within 0.12 eV of an edge is calculated out to 0.4 Å⁻¹ from it, and interpolated smoothly between the calculated directions. The conductivity mass is from the carriers' mean squared speed in those bands, by Boltzmann's weights. Their kT is set to two fifths of the phonons' energy, so that a parabolic band's current would be carried at that energy.", "For the coupling and the range of masses, a band is taken as a parabola in each direction, which understates α and the polaron's mass where it flattens further out. Where it doesn't reach the phonons' energy, the parabola is fitted where it comes nearest to that, and is rough. In the coupling, a split-off band counts by its Boltzmann factor at 300 K, or is left out if it's over 0.04 eV away and flat in some direction. A polaron's mass is the conductivity mass times the factor that Feynman's whole solution gives for the ellipsoid that best fits its band."]}, "run_times": {"this_property": ["r²SCAN+rVV10 finite-difference Γ-point phonons with their ground state (10 atoms, 81 k-points): 48 s on 16 vCPUs (Intel Xeon).", "r²SCAN DFPT permittivity and Born charges with their ground state (10 atoms, 81 k-points, further k-points of its own for the field's response): 11 s on 16 vCPUs (AMD EPYC).", "r²SCAN+rVV10 single point with band energies, 2 runs (10 atoms, 4×4×4 k-mesh): 4 s (bands at 77 k-points) and 13 s (bands at 393 k-points) on 16 vCPUs.", "r²SCAN+rVV10 single point with band energies, 2 runs (10 atoms, 4×4×4 k-mesh): 10 s (bands at 1 k-point) and 14 s (bands at 8 k-points) on 4 vCPUs (Intel Xeon).", "r²SCAN+rVV10 single point with band energies (10 atoms, 4×4×4 k-mesh, bands at 393 k-points): 62 s on 4 vCPUs (Intel Xeon).", "Together these used 26 vCPU-minutes."]}}